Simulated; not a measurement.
{"formula": "C36H28N2NiO2", "space_group": "P-1", "property": "electric field gradients and quadrupole couplings", "method": {"name": "r²SCAN+rVV10", "program": "our DFT code", "known_error": "In our tests on 74 crystals, 83 quadrupole couplings of various elements lay typically 10% from the measured ones, and within 25% four times in five, though small ones can be far off."}, "notes": ["The gradients are for atoms at rest. Vzz is the tensor's principal value of largest size. A coupling is the size of eQVzz/h, for the isotope's tabulated quadrupole moment Q (Stone, IAEA, INDC(NDS)-0833, 2021). A site's number counts its element's sites in the structure's order.", "The gradient at Ni is less sure than the known error says. In our repeats of gradients over 0.3 × 10²¹ V/m² that passed our other checks, our DFT code's and VASP's sizes differed by over a quarter at 17 of 48 sites of Ni and 12 of 44 of Ir, against 4% of all others.", "Our tests had no ²H, and no ¹⁴N in a molecule. Where water or a CH₃, NH₃ or NH₄ group turns, a measured coupling is an average, and can be far smaller."], "caution": "Some of these results are doubtful; see the notes after them.", "structure": {"cell": {"a": 7.202, "b": 9.353, "c": 10.409, "alpha": 102.29, "beta": 95.08, "gamma": 106.05}, "sites": [["N", "2i", 0.1386, 0.9413, 0.8645], ["H", "2i", 0.031, 0.3436, 0.1184], ["H", "2i", 0.0568, 0.6209, 0.5741], ["H", "2i", 0.1226, 0.4487, 0.8651], ["H", "2i", 0.2371, 0.3662, 0.3239], ["H", "2i", 0.2619, 0.6729, 0.4073], ["H", "2i", 0.2565, 0.9647, 0.6968], ["H", "2i", 0.3345, 0.7803, 0.2125], ["H", "2i", 0.3261, 0.231, 0.1456], ["H", "2i", 0.3763, 0.1037, 0.5868], ["H", "2i", 0.3484, 0.4945, 0.1096], ["H", "2i", 0.4483, 0.2236, 0.4038], ["H", "2i", 0.4199, 0.3696, 0.8751], ["H", "2i", 0.4802, 0.0277, 0.1346], ["H", "2i", 0.505, 0.4197, 0.7325], ["Ni", "1a", 0, 0, 0], ["C", "2i", -0.0058, 0.2527, 0.5687], ["C", "2i", 0.0396, 0.3205, 0.4623], ["C", "2i", 0.0685, 0.1065, 0.7274], ["C", "2i", 0.0908, 0.8714, 0.2093], ["C", "2i", 0.1155, 0.1719, 0.6165], ["C", "2i", 0.1227, 0.6791, 0.8727], ["C", "2i", 0.1633, 1.004, 0.7637], ["C", "2i", 0.1708, 0.7346, 0.3692], ["C", "2i", 0.2122, 0.7935, 0.2625], ["C", "2i", 0.2024, 0.3124, 0.4048], ["C", "2i", 0.2102, 0.5634, 0.8643], ["C", "2i", 0.2318, 0.8258, 0.8678], ["C", "2i", 0.2788, 0.1629, 0.5534], ["C", "2i", 0.3216, 0.232, 0.4505], ["C", "2i", 0.4086, 0.5916, 0.8539], ["C", "2i", 0.4308, 0.857, 0.8622], ["C", "2i", 0.4824, 0.2591, 0.1435], ["C", "2i", 0.4986, 0.5348, 0.1621], ["O", "2i", 0.1376, 0.9205, 0.1059]], "relaxed_in": "r²SCAN+rVV10", "starting_structure": "a measured one from the Crystallography Open Database"}, "values": {"sites": {"N": {"Vzz_1e21_V_per_m2": 3.37, "asymmetry": 0.74, "Vzz_axis": "at 40° to its shortest bond (to C)", "isotope": "14N", "quadrupole_coupling_size_MHz": 1.67, "highest_NQR_line_MHz": 1.56}, "H1": {"Vzz_1e21_V_per_m2": 2.92, "asymmetry": 0.06, "isotope": "2H", "quadrupole_coupling_size_MHz": 0.202, "highest_NQR_line_MHz": 0.154}, "H2": {"Vzz_1e21_V_per_m2": 2.83, "asymmetry": 0.06, "isotope": "2H", "quadrupole_coupling_size_MHz": 0.196, "highest_NQR_line_MHz": 0.15}, "H3": {"Vzz_1e21_V_per_m2": 2.86, "asymmetry": 0.07, "isotope": "2H", "quadrupole_coupling_size_MHz": 0.198, "highest_NQR_line_MHz": 0.151}, "H4": {"Vzz_1e21_V_per_m2": 2.94, "asymmetry": 0.06, "isotope": "2H", "quadrupole_coupling_size_MHz": 0.203, "highest_NQR_line_MHz": 0.155}, "H5": {"Vzz_1e21_V_per_m2": 2.83, "asymmetry": 0.06, "isotope": "2H", "quadrupole_coupling_size_MHz": 0.195, "highest_NQR_line_MHz": 0.149}, "H6": {"Vzz_1e21_V_per_m2": 2.75, "asymmetry": 0.09, "isotope": "2H", "quadrupole_coupling_size_MHz": 0.19, "highest_NQR_line_MHz": 0.147}, "H7": {"Vzz_1e21_V_per_m2": 2.88, "asymmetry": 0.06, "isotope": "2H", "quadrupole_coupling_size_MHz": 0.199, "highest_NQR_line_MHz": 0.153}, "H8": {"Vzz_1e21_V_per_m2": 2.84, "asymmetry": 0.06, "isotope": "2H", "quadrupole_coupling_size_MHz": 0.197, "highest_NQR_line_MHz": 0.15}, "H9": {"Vzz_1e21_V_per_m2": 2.9, "asymmetry": 0.08, "isotope": "2H", "quadrupole_coupling_size_MHz": 0.201, "highest_NQR_line_MHz": 0.155}, "H10": {"Vzz_1e21_V_per_m2": 2.82, "asymmetry": 0.03, "isotope": "2H", "quadrupole_coupling_size_MHz": 0.195, "highest_NQR_line_MHz": 0.147}, "H11": {"Vzz_1e21_V_per_m2": 2.87, "asymmetry": 0.06, "isotope": "2H", "quadrupole_coupling_size_MHz": 0.198, "highest_NQR_line_MHz": 0.151}, "H12": {"Vzz_1e21_V_per_m2": 2.79, "asymmetry": 0.04, "isotope": "2H", "quadrupole_coupling_size_MHz": 0.193, "highest_NQR_line_MHz": 0.147}, "H13": {"Vzz_1e21_V_per_m2": 2.84, "asymmetry": 0.05, "isotope": "2H", "quadrupole_coupling_size_MHz": 0.196, "highest_NQR_line_MHz": 0.15}, "H14": {"Vzz_1e21_V_per_m2": 2.76, "asymmetry": 0.02, "isotope": "2H", "quadrupole_coupling_size_MHz": 0.191, "highest_NQR_line_MHz": 0.144}, "Ni": {"Vzz_1e21_V_per_m2": -15.5, "asymmetry": 0.52, "isotope": "61Ni", "quadrupole_coupling_size_MHz": 60.8, "highest_NQR_line_MHz": 31.7}, "C1": {"Vzz_1e21_V_per_m2": 2.37, "asymmetry": 0.15}, "C2": {"Vzz_1e21_V_per_m2": 2.97, "asymmetry": 0.27}, "C3": {"Vzz_1e21_V_per_m2": 0.67, "asymmetry": 0.6}, "C4": {"Vzz_1e21_V_per_m2": -3.05, "asymmetry": 0.87}, "C5": {"Vzz_1e21_V_per_m2": 2.79, "asymmetry": 0.22}, "C6": {"Vzz_1e21_V_per_m2": 2.49, "asymmetry": 0.3}, "C7": {"Vzz_1e21_V_per_m2": 3.35, "asymmetry": 0.57}, "C8": {"Vzz_1e21_V_per_m2": 3.32, "asymmetry": 0.28}, "C9": {"Vzz_1e21_V_per_m2": 2.23, "asymmetry": 0.5}, "C10": {"Vzz_1e21_V_per_m2": 2.63, "asymmetry": 0.21}, "C11": {"Vzz_1e21_V_per_m2": 2.65, "asymmetry": 0.14}, "C12": {"Vzz_1e21_V_per_m2": -2.75, "asymmetry": 0.32}, "C13": {"Vzz_1e21_V_per_m2": 2.36, "asymmetry": 0.3}, "C14": {"Vzz_1e21_V_per_m2": 3.11, "asymmetry": 0.14}, "C15": {"Vzz_1e21_V_per_m2": 2.84, "asymmetry": 0.32}, "C16": {"Vzz_1e21_V_per_m2": 2.7, "asymmetry": 0.18}, "C17": {"Vzz_1e21_V_per_m2": 2.67, "asymmetry": 0.18}, "C18": {"Vzz_1e21_V_per_m2": 0.59, "asymmetry": 0.19}, "O": {"Vzz_1e21_V_per_m2": 11.9, "asymmetry": 0.5, "isotope": "17O", "quadrupole_coupling_size_MHz": 7.35, "highest_NQR_line_MHz": 2.11}}}, "ground_state": {"method": "r²SCAN+rVV10", "program": "our DFT code", "energy_above_hull_meV_per_atom": 166, "magnetic_order": "none"}, "notes_on_the_results": {"notes": ["By Löwdin's projections, N's p orbital along the axis of Vzz holds 1.16 electrons, and the two across it 1.40 each on average. These counts move charge from anions to cations, so they compare only between sites with like neighbours, and to about 0.03 electron. In our tests such counts followed large changes of a gradient, but not always those of about 10%.", "Where the asymmetry is near 1, Vzz's sign and axis say little.", "The remaining notes are on the crystal's structure and ground state.", "Its volume ends 7% smaller and its cell's b ends 6% shorter than in the measured structure from which it began. The calculation leaves out thermal and zero-point expansion.", "In our tests on crystals of molecules, so narrow a gap in r²SCAN+rVV10 was typically 40 to 50% narrower than HSE06's."]}, "run_times": {"this_property": ["Our DFT code, r²SCAN+rVV10 single point with electric field gradients (69 atoms, 60 k-points): 19 s on 16 vCPUs (AMD EPYC).", "Our DFT code, r²SCAN+rVV10 single point (69 atoms, 60 k-points): 44 s on 16 vCPUs (AMD EPYC).", "Together these used 17 vCPU-minutes."]}}